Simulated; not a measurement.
{"formula": "RbGeIBr2", "space_group": "P2_1/m", "property": "Bader charges", "method": {"name": "r²SCAN+rVV10, with Bader's analysis of the density", "program": "our DFT code", "known_error": "In our tests on over 100 crystals, our DFT code's and VASP's mean charges of an element differed by 0.01 e in the median, and by about 0.3 e at most, in perchlorates, where our DFT code's match a calculation with all the electrons."}, "notes": ["A Bader charge is not an oxidation state: in a salt it's usually smaller, and in an alloy it also counts how the atoms share the space.", "Our own script averages the atoms' charges, and gives any maximum of the density on a bond between two like atoms of a non-metal or metalloid to those atoms.", "The values leave out spin–orbit coupling.", "The remaining notes are on the crystal's structure and ground state.", "The gap of a halide in r²SCAN+rVV10 is typically 25 to 35% too narrow, by our tests.", "With spin–orbit coupling a gap in r²SCAN+rVV10 is usually too narrow, so it needn't be nearer the real one than the gap without."], "values": {"mean_charges_e": {"Rb": 0.85, "Ge": 0.84, "I": -0.5, "Br": -0.6}, "mean_basin_volumes_Å3": {"Rb": 28.5, "Ge": 23.3, "I": 49.5, "Br": 38.7}}, "structure": {"cell": {"a": 6.312, "b": 7.364, "c": 7.956, "beta": 104.78}, "sites": [["Rb", "2e", 0.1943, 0.25, 0.3036], ["Ge", "2e", 0.417, 0.25, 0.8885], ["I", "2e", 0.8354, 0.25, 0.8572], ["Br", "4f", 0.3005, -0.0045, 0.6802]], "relaxed_in": "r²SCAN+rVV10", "starting_structure": "a calculated one, made by putting other elements into a structure from the Materials Project or the Crystallography Open Database and relaxing it with the learned potential PET-OMat"}, "ground_state": {"method": "r²SCAN+rVV10", "program": "our DFT code", "energy_above_hull_meV_per_atom": 8, "magnetic_order": "none"}, "run_times": {"this_property": ["Our DFT code, r²SCAN+rVV10 single point with Bader charges (10 atoms, 120 k-points): 16 s on 16 vCPUs (Intel Xeon)."]}}